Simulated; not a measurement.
{"material": "amorphous SiO₂/largely crystalline HfO₂ with an oxide layer of 50% Ce and 50% Ge", "family": "dipole layers between amorphous silica and largely crystalline hafnia", "design": {"dopant": "Ge", "codopant": "Ce", "share": 50}, "added_cations_1e14_per_cm2": {"Ce": 3.63, "Ge": 3.63}, "method": "Learned potentials made this structure. NEP89 quenched the two films, and PET-MAD relaxed them, and then, with every mass set to 25 u, melted the middle of the stack at 5000 K, held it at 3200 K for 4.5 ps, cooled it to 1400 K in 9 ps and then to 100 K, and relaxed it. r²SCAN at 500 eV (PAW, Γ point, dipole correction) then relaxed it for up to 12 steps, towards 0.12 eV/Å. Atoms tagged 0 stayed where the potentials put them, and those tagged 2 moved as one body. The undoped stacks' and crystalline oxides' values were calculated beforehand in the DFT code, with the same PAW files. A threshold shift is the vacuum step of a blank, which is the same stack with a layer of HfO₂, less this stack's.", "check_against_measurements": "This method missed its check: for six elements, differences between mean shifts were 0.32 V off, where 0.25 was allowed and predicting no change gives 0.44. That supports a large change's direction, and not its size. The other quantities are unchecked. No measured shift was compared for Ce. No measured shift was compared for Ge.", "limits": "There is no silicon channel, gate metal or fixed charge, and the layer was put at the interface by hand. The potentials have no explicit long-range electrostatics. PET-MAD's energies favour large dipoles more than r²SCAN's do, so it probably exaggerates differences between layers. The slab's free faces can set its gap. The melt's height is fixed by an assumed volume for each oxide, which the added thickness mostly repeats.", "note": "This is one small glass. Its step scatters from glass to glass by 0.6 to 1.2 V, depending on the layer, so only the mean of many is a prediction. A state's shares are as the DFT code divides it among the atoms, and another division would give other shares.", "zero_of_the_shifts": "The blank only adds HfO₂ to HfO₂, which should shift nothing, yet its vacuum step lies 0.26 ± 0.05 V from that of the stack with no layer, for an unknown cause. So the zero of these shifts is unsure by about that much, and those from the blank were mostly more negative than the measured ones.", "threshold_shift_of_all_cells_V": {"mean": -0.392, "standard_error": 0.061, "cells": 122, "mean_from_the_stack_with_no_layer": -0.126}, "left_out_of_the_mean_because": "the gap was under 0.2 eV", "r2SCAN": {"vacuum_step_hafnia_less_silica_eV": -0.216, "slab_gap_eV": 0.092, "highest_filled_state_shares": {"Si": 0.0, "O": 0.95, "Hf": 0.04, "Ce": 0.0, "Ge": 0.0}, "lowest_empty_state_shares": {"Si": 0.0, "O": 0.03, "Hf": 0.0, "Ce": 0.97, "Ge": 0.0}, "threshold_shift_V": -2.186, "largest_force_left_eV_per_angstrom": 0.084, "dopants": {"Ce": {"effective_coordination_number": 5.16, "oxygen_bond_angstrom": 2.245, "share_of_its_oxygens_on_Si": 0.42, "share_of_its_oxygens_on_Hf": 0.63}, "Ge": {"effective_coordination_number": 3.97, "oxygen_bond_angstrom": 1.756, "share_of_its_oxygens_on_Si": 0.38, "share_of_its_oxygens_on_Hf": 0.62}}, "Si_O_Si_bridges": 39, "oxygens_on_one_Si": 18, "O_O_bonds": 0}, "structure_from_the_learned_potentials": {"cell_angstrom": [10.5, 10.5, 29.0], "elements": "Si O O O O O Si Si Si O O Si O O O O Si O Si O O Si Si O O O Si O O Si O O Si Si O Si O Si O O Si Si Si O O O O O Si O O O O O O O O O Si O O O Si O Si O Si O O O Si O Hf Hf Hf O O O O O O O O O O O O Hf Hf Hf O O Hf Hf Hf O Hf Hf O Hf Hf O O O O O Hf O O O Hf Hf O Hf O O O Hf O Hf O O O O O O O O Hf O O O O O O Hf Hf Hf O Hf O O O O Ce O Ge O O Ge O O Ce O O O Ce O Ce O O Ge O Ge O O O O", "tags": "111000101110100101011000000101000111100011001001010100101011011010010101222211222112211111121122212121211122111121112212211112222212212122211122111111111111111111111111", "positions_angstrom": [[7.91, 5.04, 10.926], [8.951, 5.251, 9.695], [5.839, 9.247, 10.019], [1.648, 9.165, 5.451], [3.771, 7.743, 5.073], [7.476, 1.032, 5.714], [3.71, 2.773, 12.244], [8.667, 5.42, 8.127], [9.209, 9.964, 10.532], [2.871, 3.88, 11.473], [6.824, 6.374, 14.018], [5.131, 8.196, 5.86], [9.458, 8.624, 11.461], [7.151, 5.95, 8.007], [3.136, 3.356, 7.016], [8.7, 0.344, 11.854], [9.757, 3.975, 6.105], [8.192, 9.758, 9.31], [4.71, 3.02, 6.989], [4.9, 2.406, 11.237], [1.727, 4.262, 9.224], [0.182, 9.459, 6.067], [2.316, 7.725, 5.77], [6.136, 0.165, 7.736], [9.752, 8.157, 5.73], [8.655, 4.036, 7.294], [6.038, 0.501, 6.177], [3.55, 9.829, 11.1], [9.465, 2.635, 5.3], [1.402, 4.11, 10.816], [4.958, 1.707, 6.05], [1.26, 6.576, 5.35], [10.224, 6.617, 5.915], [4.537, 8.625, 10.719], [7.197, 6.066, 16.486], [5.885, 2.673, 9.982], [2.587, 4.146, 16.164], [5.891, 5.716, 7.019], [1.317, 1.88, 8.318], [0.708, 3.971, 6.822], [6.684, 10.378, 9.211], [8.05, 6.051, 15.117], [0.189, 0.71, 8.477], [9.818, 6.382, 7.486], [9.936, 1.34, 16.067], [0.458, 9.828, 7.643], [9.933, 0.17, 5.351], [6.764, 1.314, 9.93], [9.016, 1.282, 6.068], [0.803, 5.494, 11.36], [6.062, 6.858, 5.844], [0.015, 0.259, 10.012], [9.345, 1.273, 7.688], [4.539, 5.926, 7.91], [3.726, 7.612, 9.764], [2.402, 7.455, 7.38], [7.388, 8.87, 13.118], [9.585, 5.311, 5.177], [3.565, 10.454, 12.611], [2.385, 5.456, 13.586], [4.741, 8.423, 7.431], [4.933, 7.783, 12.135], [8.915, 9.442, 12.813], [5.104, 2.772, 8.533], [8.327, 1.397, 16.424], [5.697, 9.625, 5.354], [1.774, 3.389, 7.887], [0.496, 2.847, 11.336], [5.662, 4.224, 6.419], [6.809, 3.943, 10.378], [3.788, 7.325, 8.187], [7.101, 6.486, 11.15], [4.366, 4.599, 23.487], [7.867, 9.851, 23.505], [6.116, 1.934, 22.39], [7.866, 0.819, 22.113], [2.571, 2.009, 20.244], [7.913, 0.376, 17.673], [6.118, 8.557, 23.874], [4.368, 3.346, 21.902], [7.87, 8.6, 21.92], [9.167, 7.195, 14.818], [2.83, 0.157, 18.048], [6.114, 5.746, 23.92], [6.113, 0.5, 23.926], [2.644, 7.434, 15.905], [6.03, 1.951, 20.258], [0.733, 8.203, 19.751], [4.21, 1.344, 19.307], [6.018, 10.225, 14.738], [6.021, 7.206, 20.31], [4.366, 0.818, 22.105], [3.082, 7.418, 13.938], [1.024, 3.249, 19.711], [4.366, 9.853, 23.502], [0.866, 0.82, 22.106], [0.866, 4.6, 23.492], [5.459, 7.004, 16.239], [4.369, 8.598, 21.918], [3.445, 9.509, 16.482], [7.865, 4.598, 23.49], [1.129, 7.504, 17.902], [2.616, 0.503, 23.923], [4.397, 5.723, 17.491], [2.945, 4.667, 19.231], [4.754, 8.447, 14.901], [2.618, 7.188, 22.399], [9.613, 3.307, 23.866], [0.675, 4.721, 18.337], [9.633, 7.147, 20.294], [4.515, 8.325, 19.748], [0.701, 0.306, 17.505], [9.619, 8.559, 23.876], [7.807, 6.403, 19.693], [8.738, 4.753, 19.198], [0.52, 3.258, 14.188], [7.867, 6.074, 22.107], [9.616, 1.937, 22.394], [4.493, 5.885, 14.796], [9.618, 7.19, 22.4], [2.618, 5.747, 23.92], [6.222, 4.788, 19.406], [4.551, 8.249, 17.675], [0.582, 5.797, 15.992], [2.649, 7.624, 20.191], [2.618, 3.307, 23.858], [0.862, 3.346, 21.908], [9.618, 0.502, 23.927], [2.616, 1.936, 22.388], [7.866, 3.347, 21.905], [9.762, 2.322, 20.202], [9.616, 5.747, 23.92], [0.868, 6.071, 22.106], [0.275, 9.988, 19.232], [0.867, 8.597, 21.918], [0.45, 7.882, 15.762], [0.866, 9.854, 23.501], [6.117, 7.189, 22.398], [6.115, 3.305, 23.859], [2.2, 5.767, 17.485], [2.774, 9.423, 13.524], [7.783, 7.926, 18.466], [4.368, 6.072, 22.101], [2.616, 8.559, 23.872], [0.044, 5.528, 13.323], [8.854, 4.665, 14.966], [6.625, 7.318, 12.582], [2.771, 1.412, 12.521], [8.71, 4.736, 12.266], [8.058, 9.14, 17.302], [1.512, 9.764, 15.977], [5.076, 10.116, 19.575], [10.35, 3.738, 16.45], [9.948, 9.948, 13.886], [4.755, 2.82, 18.093], [4.173, 3.254, 13.726], [7.727, 2.947, 19.453], [6.887, 8.782, 16.055], [0.185, 1.598, 13.073], [7.492, 1.026, 15.099], [0.929, 2.242, 17.964], [4.641, 4.449, 18.727], [5.087, 0.213, 13.053], [3.389, 4.504, 14.673], [9.726, 9.165, 16.82], [1.044, 7.538, 13.827], [8.217, 2.857, 17.118], [4.678, 0.418, 15.93]]}, "structure_after_r2SCAN": {"cell_angstrom": [10.5, 10.5, 29.0], "elements": "Si O O O O O Si Si Si O O Si O O O O Si O Si O O Si Si O O O Si O O Si O O Si Si O Si O Si O O Si Si Si O O O O O Si O O O O O O O O O Si O O O Si O Si O Si O O O Si O Hf Hf Hf O O O O O O O O O O O O Hf Hf Hf O O Hf Hf Hf O Hf Hf O Hf Hf O O O O O Hf O O O Hf Hf O Hf O O O Hf O Hf O O O O O O O O Hf O O O O O O Hf Hf Hf O Hf O O O O Ce O Ge O O Ge O O Ce O O O Ce O Ce O O Ge O Ge O O O O", "tags": "111000101110100101011000000101000111100011001001010100101011011010010101222211222112211111121122212121211122111121112212211112222212212122211122111111111111111111111111", "positions_angstrom": [[7.811, 5.151, 10.897], [8.91, 5.267, 9.699], [5.724, 9.325, 10.022], [1.648, 9.165, 5.451], [3.771, 7.743, 5.073], [7.476, 1.032, 5.714], [3.581, 2.931, 12.277], [8.667, 5.42, 8.127], [9.164, 10.04, 10.56], [2.716, 4.027, 11.528], [6.649, 6.456, 13.85], [5.131, 8.196, 5.86], [9.369, 8.73, 11.536], [7.151, 5.95, 8.007], [3.136, 3.356, 7.016], [8.656, 0.475, 11.842], [9.757, 3.975, 6.105], [8.118, 9.826, 9.367], [4.71, 3.02, 6.989], [4.773, 2.589, 11.254], [1.663, 4.26, 9.23], [0.182, 9.459, 6.067], [2.316, 7.725, 5.77], [6.136, 0.165, 7.736], [9.752, 8.157, 5.73], [8.655, 4.036, 7.294], [6.038, 0.501, 6.177], [3.38, 9.929, 11.019], [9.465, 2.635, 5.3], [1.272, 4.194, 10.818], [4.958, 1.707, 6.05], [1.26, 6.576, 5.35], [10.224, 6.617, 5.915], [4.397, 8.726, 10.695], [6.935, 6.305, 16.383], [5.808, 2.744, 10.02], [2.353, 4.425, 16.181], [5.891, 5.716, 7.019], [1.317, 1.88, 8.318], [0.708, 3.971, 6.822], [6.609, 10.437, 9.247], [7.799, 6.258, 15.029], [0.189, 0.71, 8.477], [9.818, 6.382, 7.486], [9.652, 1.599, 16.022], [0.458, 9.828, 7.643], [9.933, 0.17, 5.351], [6.644, 1.356, 10.005], [9.016, 1.282, 6.068], [0.649, 5.574, 11.339], [6.062, 6.858, 5.844], [-0.008, 0.264, 10.009], [9.345, 1.273, 7.688], [4.539, 5.926, 7.91], [3.657, 7.655, 9.746], [2.402, 7.455, 7.38], [7.212, 9.024, 13.039], [9.585, 5.311, 5.177], [3.395, 10.585, 12.523], [2.218, 5.653, 13.598], [4.741, 8.423, 7.431], [4.793, 7.912, 12.104], [8.753, 9.579, 12.839], [5.104, 2.772, 8.533], [8.042, 1.648, 16.389], [5.697, 9.625, 5.354], [1.774, 3.389, 7.887], [0.373, 2.912, 11.348], [5.662, 4.224, 6.419], [6.738, 4.019, 10.37], [3.788, 7.325, 8.187], [7.008, 6.613, 11.042], [4.027, 4.975, 23.484], [7.528, 10.227, 23.502], [5.777, 2.31, 22.388], [7.527, 1.195, 22.11], [2.226, 2.331, 20.24], [7.636, 0.627, 17.636], [5.779, 8.933, 23.872], [4.028, 3.722, 21.899], [7.531, 8.976, 21.917], [8.92, 7.411, 14.733], [2.527, 0.51, 17.982], [5.775, 6.122, 23.917], [5.774, 0.876, 23.924], [2.368, 7.707, 15.911], [5.693, 2.3, 20.265], [0.415, 8.514, 19.75], [3.904, 1.693, 19.356], [5.758, 10.435, 14.706], [5.698, 7.567, 20.308], [4.027, 1.194, 22.102], [2.866, 7.616, 13.975], [0.703, 3.57, 19.729], [4.027, 10.229, 23.499], [0.527, 1.196, 22.103], [0.527, 4.976, 23.49], [5.211, 7.297, 16.323], [4.03, 8.974, 21.916], [3.166, 9.815, 16.472], [7.526, 4.974, 23.488], [0.837, 7.79, 17.895], [2.277, 0.879, 23.92], [4.109, 6.063, 17.585], [2.606, 5.0, 19.279], [4.494, 8.674, 14.928], [2.279, 7.565, 22.397], [9.274, 3.683, 23.863], [0.368, 5.013, 18.311], [9.289, 7.496, 20.277], [4.189, 8.663, 19.765], [0.438, 0.598, 17.491], [9.28, 8.935, 23.873], [7.478, 6.71, 19.729], [8.387, 5.087, 19.096], [0.324, 3.409, 14.166], [7.528, 6.45, 22.104], [9.276, 2.313, 22.392], [4.295, 6.124, 14.874], [9.279, 7.566, 22.398], [2.279, 6.123, 23.917], [5.889, 5.113, 19.509], [4.263, 8.595, 17.685], [0.321, 6.064, 15.975], [2.32, 7.973, 20.192], [2.278, 3.683, 23.855], [0.523, 3.723, 21.906], [9.278, 0.878, 23.924], [2.277, 2.312, 22.386], [7.527, 3.723, 21.902], [9.427, 2.677, 20.204], [9.277, 6.123, 23.918], [0.529, 6.448, 22.103], [-0.006, 10.299, 19.206], [0.528, 8.973, 21.916], [0.181, 8.15, 15.74], [0.527, 10.23, 23.498], [5.778, 7.565, 22.396], [5.776, 3.681, 23.857], [1.917, 6.061, 17.488], [2.563, 9.596, 13.444], [7.371, 8.152, 18.393], [4.029, 6.448, 22.099], [2.277, 8.935, 23.87], [-0.116, 5.743, 13.318], [8.648, 4.884, 14.94], [6.494, 7.459, 12.468], [2.636, 1.562, 12.49], [8.582, 4.893, 12.262], [7.776, 9.388, 17.288], [1.232, 10.035, 15.935], [4.734, 10.457, 19.558], [10.025, 4.02, 16.497], [9.728, 10.121, 13.954], [4.43, 3.173, 18.131], [3.98, 3.434, 13.774], [7.408, 3.27, 19.44], [6.642, 9.032, 16.005], [0.043, 1.75, 13.143], [7.211, 1.266, 15.066], [0.564, 2.536, 17.979], [4.316, 4.78, 18.824], [4.919, 0.329, 12.949], [3.22, 4.72, 14.716], [9.446, 9.388, 16.827], [0.82, 7.729, 13.802], [7.926, 3.108, 17.081], [4.394, 0.688, 15.817]]}, "run_times": ["melt and quench of 2 cells with the learned potential PET-MAD, 64 runs (168 atoms): 2,917 to 5,629 s each on 4 vCPUs (AMD EPYC, Intel Xeon).", "r²SCAN relaxation, 128 runs (168 atoms): 474 to 12,619 s each on 16 vCPUs (AMD EPYC, Intel Xeon).", "HSE06 single point, 4 runs (168 atoms): 518 to 1,249 s each on 16 vCPUs (AMD EPYC, Intel Xeon)."]}